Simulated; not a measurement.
{"formula": "Cs4SiS4", "space_group": "P4_2/nmc", "property": "electric field gradients and quadrupole couplings", "method": {"name": "r²SCAN+rVV10", "program": "dft", "known_error": "In our tests on 74 crystals, 83 quadrupole couplings of various elements lay typically 10% from the measured ones, and within 25% four times in five, though small ones can be far off."}, "notes": ["The gradients are for atoms at rest. Vzz is the tensor's principal value of largest size. A coupling is the size of eQVzz/h, for the isotope's tabulated quadrupole moment Q (Stone, IAEA, INDC(NDS)-0833, 2021).", "The remaining notes are on the crystal's structure and ground state.", "The gap in r²SCAN+rVV10 is typically 20 to 30% too narrow, by our tests."], "caution": "The crystal's structure or ground state is in some doubt; see the notes after the results.", "values": {"sites": {"Cs": {"Vzz_1e21_V_per_m2": 6.38, "asymmetry": 0.66, "isotope": "133Cs", "quadrupole_coupling_size_MHz": 0.529, "highest_NQR_line_MHz": 0.108}, "Si": {"Vzz_1e21_V_per_m2": 0.41, "asymmetry": 0.0}, "S": {"Vzz_1e21_V_per_m2": 11.5, "asymmetry": 0.17, "Vzz_axis": "towards a neighbouring Si", "isotope": "33S", "quadrupole_coupling_size_MHz": 19.3, "highest_NQR_line_MHz": 9.71}}}, "structure": {"origin_choice": 2, "cell": {"a": 9.431, "c": 7.062}, "sites": [["Cs", "8g", 0.25, 0.0331, 0.6011], ["Si", "2a", 0.75, 0.25, 0.75], ["S", "8g", 0.25, 0.5606, 0.0818]], "relaxed_in": "r²SCAN+rVV10", "starting_structure": "a calculated one from the Alexandria database"}, "ground_state": {"method": "r²SCAN+rVV10", "program": "dft", "energy_above_hull_meV_per_atom": 16, "magnetic_order": "none"}, "notes_on_the_results": {"notes": ["By Löwdin's projections, S's p orbital along the axis of Vzz holds 1.35 electrons, and the two across it 1.69 each on average. These counts move charge from anions to cations, so they compare only between sites with like neighbours, and to about 0.03 electron. In our tests such counts followed large changes of a gradient, but not always those of about 10%.", "The remaining notes are on the crystal's structure and ground state.", "The crystal lies 16 meV per atom above another structure of this formula, one built by analogy with a form of Cs₄SiSe₄, in space group P-43n."]}, "run_times": {"this_property": ["r²SCAN+rVV10 single point with electric field gradients (18 atoms, 72 k-points): 18 s on 4 vCPUs (AMD EPYC).", "r²SCAN+rVV10 single point (18 atoms, 72 k-points): 24 s on 4 vCPUs (AMD EPYC).", "Together these used 2.8 vCPU-minutes."]}}